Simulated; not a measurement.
{"formula": "Zr2Pd3Cu4", "space_group": "C2/m", "property": "Bader charges", "method": {"name": "r²SCAN, with Bader's analysis of the density", "program": "our DFT code", "known_error": "In our tests on over 100 crystals, our DFT code's and VASP's mean charges of an element differed by 0.01 e in the median, and by about 0.3 e at most, in perchlorates, where our DFT code's match a calculation with all the electrons."}, "notes": ["Sites are numbered by element in the order of the structure's list, and are given only where an element's atoms differ by 0.05 e or more.", "A Bader charge is not an oxidation state: in a salt it's usually smaller, and in an alloy it also counts how the atoms share the space.", "Our own script averages the atoms' charges, and gives any maximum of the density on a bond between two like atoms of a non-metal or metalloid to those atoms.", "Electrons between the atoms, as in an electride, count as an atom's unless the density has a maximum there."], "values": {"mean_charges_e": {"Zr": 1.69, "Pd": -0.78, "Cu": -0.26}, "charges_of_unlike_sites_e": {"Pd1": -0.88, "Pd2": -0.73, "Cu1": -0.16, "Cu2": -0.35}, "mean_basin_volumes_Å3": {"Zr": 12.8, "Pd": 17.8, "Cu": 13.6}}, "structure": {"cell": {"a": 8.837, "b": 3.859, "c": 8.331, "beta": 109.72}, "sites": [["Zr", "4i", 0.3314, 0, 0.7733], ["Pd", "2a", 0, 0, 0], ["Pd", "4i", 0.3355, 0, 0.436], ["Cu", "4i", 0.0016, 0, 0.6637], ["Cu", "4i", 0.3345, 0, 0.1082]], "relaxed_in": "r²SCAN", "starting_structure": "a calculated one from the Alexandria database"}, "ground_state": {"method": "r²SCAN", "program": "our DFT code", "energy_above_hull_meV_per_atom": 102, "magnetic_order": "none"}, "run_times": {"this_property": ["Our DFT code, r²SCAN single point with Bader charges (9 atoms, 675 k-points): 23 s on 16 vCPUs (Intel Xeon)."]}}